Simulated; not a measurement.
{"fragment": "H2", "formula": "H2", "covered_by": "CH2CHCH2*, 2 in the cell, or 1.8 a nm²", "face": "Ir(211)", "about": "Part of a network of reactions for the thermal atomic layer deposition of Ir on itself. The slab was cut from the crystal at rev-vdW-DF2's lattice (a = 3.859 Å), and is 8.5 Å thick, with its lowest 50% of atoms held. It has (111) terraces three atoms wide, between (100) steps. In rev-vdW-DF2's tests of this slab with Cl, CO and an adatom, a finer k-mesh than the energies' moved an energy of adsorption by up to 0.008 eV (0.4%), a wider cell (where the site was the same) by 0.009 eV (0.5%), and more held layers by 0.02 eV (1.2%), where the percentages are of those energies' mean size.", "method": "Plane-wave PAW DFT in our DFT code. rev-vdW-DF2 made the structures and vibrations, from starts that learned potentials proposed, and r²SCAN+rVV10, optB88-vdW and RPBE are single points on those structures. optB88-vdW is close kin to rev-vdW-DF2, so their agreement shows little. RPBE has no dispersion, so it binds large fragments too weakly, to the slab and to each other. A star marks what is adsorbed. Energies are electronic, with no zero-point energy unless they say so. PET-MAD ran with D3 dispersion. The slab is Ir72, with its lowest 36 atoms held, in a cell of 1.09 nm² by 25 Å, with a dipole correction. Its k-mesh is 2×2 shifted for structures and 3×3 shifted for energies, which are extrapolated from a Gaussian smearing of 0.2 eV. Each energy had a search for lower electronic states. rev-vdW-DF2's also tested for a magnet, and the other methods have spin only where it found one. In a bond or a structure the slab's atoms are marked (s) and the layer's (l), and z is from the slab's highest atom under the layer alone. Atoms count as bonded within 1.22 times the sum of their covalent radii plus 0.1 Å, and hollows of different stacking aren't told apart. Wavenumbers are with the slab held still, so by the reduced mass the stretch of a bond to one of its atoms is too low, by up to about half where that atom is much the lighter. The layer is held still too, so the stretch of a heavy atom's bond to one of its light atoms can be several times too low. The layer's copies are spectators, and whatever the equation names is added to them. Every structure has that same count, which stay whole on the slab but are arranged anew, and its energy is taken against the layer alone, as its own search arranged it, which needn't be the lowest way. What is added can squeeze the spectators into the rest of a small cell, which can cost more than on a wide face at this coverage. Only a metal atom that is added, bare or in a complex, may bond to spectators, and not if one of its ligands is their like. Any other bond to one counts as another species, and so as another step. Whether such a layer would form, or last at a process's temperature, isn't tested here.", "the_layer_alone_in_rev-vdW-DF2": {"copies_by_their_bonds": {"C to 1 Ir (×2); C to 2 Ir": 2}}, "known_errors": ["Against 9 binding energies of H, O and small molecules on Ru, Rh and Ir, derived from measurements, the mean absolute error was 0.33 eV (29% of the mean size) in rev-vdW-DF2, 0.49 (43%) in r²SCAN+rVV10, 0.33 (29%) in optB88-vdW and 0.29 (25%) in RPBE. In rev-vdW-DF2, all of them were too strong. RPBE's error is mostly that of NH₃ and two alkanes, which it binds too weakly or not at all. In rev-vdW-DF2, 7 differences between them of over 0.2 eV (0.61 on average) were 25% off, and 100% had the right sign. So rev-vdW-DF2 missed our pass mark (0.2 eV and 25%, with differences under 50% off and 85% right in sign). Trends between faces are barely tested. No measured case had a halogen, a precursor or a large ligand, or was on Mo or a compound.", "That check is of clean faces. Among spectators only two values were checked, water's binding among O on Ru and CO's barrier to burning among O on Rh (with 0.44 of a layer, against the measured 0.5), and the mean absolute error was 0.18 eV (20% of the mean size) in rev-vdW-DF2, 0.33 (37%) in r²SCAN+rVV10, 0.18 (21%) in optB88-vdW and 0.27 (30%) in RPBE. These are too few for a pass.", "A lower arrangement may exist. A fragment that is no step's reactant has seldom had such a start.", "Of 161 random states and tops on covered faces, a search twice as long from another seed found one lower by over 0.1 eV for 29 (18%), by 1.12 eV at most, and only a higher one for 25. It found one for 1 of the 2 that had none.", "In 14 random cases with no spin in the narrower cells, VASP's r²SCAN+rVV10 gave the saddles' heights over their two ends within 0.008 eV of this program's on average (1.0% of their mean size), and 0.04 eV at worst."], "search": "The learned potential PET-MAD relaxed 56 starts, and then 32 changes to the lowest. The starts brought the free molecule down onto the layer or into a hole in it, or took its poses from the clean face, so a lower form may lie behind a barrier. One more had DFT's state on the clean face, held while the spectators settled. Some were set aside, as it broke up (15 starts). Another learned potential relaxed the lowest again. DFT relaxed 6 of the proposed structures.", "reaction": "H2(g) → H2*", "its_energy_eV": {"covered": {"rev-vdW-DF2": -0.09, "r²SCAN+rVV10": -0.1, "optB88-vdW": -0.12, "RPBE": 0.02, "range": "0.14 eV, of values near zero (0.03 eV without RPBE)", "signs": "too near zero to tell"}}, "in_rev-vdW-DF2": {"bonded": "it lies clear of the slab", "bonds_to_the_slab_Å": "none, and the nearest contact is 3.54 Å", "own_bonds_Å": {"H1–H2": 0.75}, "bader_charge_e": -0.02, "bader_charges_e": {"H1": -0.03, "H2": 0.01}, "work_function_eV": {"the_layer_alone": 4.35, "with_it": 4.35}, "wavenumbers_cm-1": "101 123 138 227 267 4231", "to_the_nearest_spectators_Å": ["H2–H(l) 2.95", "H2–H(l) 2.95"], "structure_Å": "H1 0.00 0.00 2.90; H2 0.01 0.01 2.15; H(l) -2.68 1.20 1.83; H(l) 1.71 -2.39 1.83"}, "notes": ["So that value says nothing of the layer's effect, and isn't given."], "doubts": ["Some of these results are doubtful; see the notes after them."], "notes_on_the_results": {"doubts": ["On PET-MAD 15 of 56 starts of H2* broke up, so it may split where it reaches the slab, as most of those starts put it in a ready hole in the layer. Its state is only the lowest that stayed whole."]}, "run_times": ["a search for a fragment's layers with the learned potential PET-MAD (136 atoms): 4,141 s on 16 vCPUs (AMD EPYC).", "anneals by molecular dynamics, and relaxations with a learned potential, and not DFT (88 atoms): 62 s on one shared H100.", "relaxations with a learned potential, and not DFT, 2 runs (88 to 90 atoms): 2 to 3 s each on one shared H100.", "rev-vdW-DF2 relaxation of a slab in our DFT code, 10 runs (88 to 90 atoms): 135 to 941 s each on 16 vCPUs (AMD EPYC, Intel Xeon).", "rev-vdW-DF2 single point on a slab in our DFT code, with a search for lower electronic states, 4 runs (88 to 90 atoms): 65 to 674 s each on 16 vCPUs (AMD EPYC, Intel Xeon).", "a search for a fragment's poses with the learned potential PET-MAD (74 atoms): 238 s on 16 vCPUs (Intel Xeon).", "a search for a fragment's poses among spectators with the learned potential PET-MAD (90 atoms): 419 s on 16 vCPUs (Intel Xeon).", "a search for spectators' places around a held fragment with the learned potential PET-MAD (90 atoms): 111 s on 16 vCPUs (Intel Xeon).", "r²SCAN+rVV10 single point on a slab in our DFT code, with a search for lower electronic states, 2 runs (88 to 90 atoms): 243 to 248 s each on 16 vCPUs (AMD EPYC).", "optB88-vdW single point on a slab in our DFT code, with a search for lower electronic states, 2 runs (88 to 90 atoms): 79 to 123 s each on 16 vCPUs (AMD EPYC, Intel Xeon).", "RPBE single point on a slab in our DFT code, with a search for lower electronic states, 2 runs (88 to 90 atoms): 40 to 153 s each on 16 vCPUs (AMD EPYC, Intel Xeon).", "rev-vdW-DF2 force constants of an adsorbate by finite differences in our DFT code (90 atoms): 305 s on 16 vCPUs (AMD EPYC)."]}